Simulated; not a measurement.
{"formula": "CsIn3", "space_group": "I-4m2", "property": "refractive index and optical absorption", "method": {"name": "r²SCAN by independent particles, moved to HSE06's gap, without excitons, local fields, phonons or spin–orbit coupling", "program": "dft", "known_error": "In our tests on 54 crystals with direct gaps over 1.2 eV, it missed the refractive index measured below the gap by 3% on average, while Abbe numbers were about a quarter too high, and absorption near the edge was often only half the measured."}, "notes": ["Coordinates of k are in the reciprocal axes of the conventional cell."], "caution": "The crystal's structure or ground state is in some doubt; see the notes after the results.", "values": {"refractive_index_at_long_wavelengths": 5.84, "electronic_permittivity": 34.1, "refractive_index_at_589_nm": 3.77, "refractive_index_at_589_nm_by_polarisation": {"across c": 3.46, "along c": 4.36}, "birefringence_at_long_wavelengths": 1.222, "birefringence_at_589_nm": 0.896, "abbe_number": null, "onset_of_direct_absorption_at_1_per_μm_eV": 0.41, "onset_above_band_gap_eV": 0.17, "onset_of_direct_absorption_at_10_per_μm_eV": 0.6, "direct_absorption_at_589_nm_per_μm": 88, "efficiency_of_an_ideal_solar_cell_0.5_μm_thick_by_direct_absorption_percent": 2.6}, "structure": {"cell": {"a": 7.128, "c": 16.921}, "sites": [["Cs", "2a", 0, 0, 0], ["Cs", "4f", 0, 0.5, 0.1271], ["In", "2b", 0, 0, 0.5], ["In", "8i", 0.2068, 0, 0.221], ["In", "8i", 0.3035, 0, 0.3911]], "relaxed_in": "r²SCAN", "starting_structure": "a measured one from the Crystallography Open Database"}, "ground_state": {"method": "r²SCAN", "program": "dft", "energy_above_hull_meV_per_atom": 0, "magnetic_order": "none"}, "notes_on_the_results": {"notes": ["Every transition is moved up by 0.09 eV, which makes the least direct gap 0.41 eV, as in HSE06. The band gap in HSE06 is 0.24 eV, and without phonons nothing is absorbed between the two.", "The transition across r²SCAN's least direct gap, at a point near k = (0.37, 0.37, 1), is allowed: its Kane energy 2|p|²/m is 2.06 eV, as a mean over polarisations (3.1 across c and 0.00 along c).", "Some polarisation reaches 1 per μm at 0.41 eV, and at 0.55 eV all of them do, a spread of 0.14 eV. By axis, it is first reached at 0.41 eV across c and 0.55 eV along c.", "Up to 7 eV, the mean ε₂, smoothed, has peaks of 32 at 0.7 eV and 32 at 2.0 eV.", "Light of 589 nm lies above the direct gap, so the index there is the real part of a complex one, which we haven't tested and which can change fast with the wavelength. The mean index doesn't rise from 656 nm to 486, where it is 4.52 and 2.59, so it has no Abbe number.", "Sunlight (AM1.5G) offers 69.0 mA/cm² above the band gap of 0.24 eV, of which a film 500 nm thick on a mirror, with no reflection at its front, absorbs 66.8 by direct transitions. With only the radiative loss of a perfect absorber with that gap, a film's efficiency would be 2.6%.", "The onsets share the error of HSE06's gap. In our tests on 27 semiconductors to which it gave under 1 eV, HSE06 missed the measured gap by 0.2 eV on average.", "The remaining notes are on the crystal's structure and ground state.", "In r²SCAN, a gap as narrow as this crystal's is often half the real one, or less."]}, "run_times": {"this_property": ["HSE06 single point with band energies, 3 runs (12 atoms, 32 k-points): from 64 s (bands at 6 k-points) to 79 s (bands at 8 k-points) on 16 vCPUs (AMD EPYC), summing to 3.5 min.", "r²SCAN single point with independent-particle optics, 2 runs (12 atoms, 75 k-points): 23 s (1 k-point for the optics, 17 empty bands) and 7.0 min (74 empty bands) on 4 vCPUs (AMD EPYC).", "Together these used 85 vCPU-minutes."]}}